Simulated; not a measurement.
{"formula": "Gd2Ir3Ge5", "space_group": "Ibam", "property": "Mössbauer parameters", "of": {"nucleus": "155Gd"}, "method": {"name": "r²SCAN", "program": "dft", "known_error": "In our tests its isomer shifts missed 17 measured ones by 0.02 mm/s on average, of a range of 0.7."}, "notes": ["The parameters are for atoms at rest. Velocities are for the γ ray of 86.5 keV. The coupling is eQVzz, for the ground level's tabulated quadrupole moment Q of +1270 mb (Stone, IAEA, INDC(NDS)-0833, 2021).", "The isomer shift is against a source in SmPd₃, from the density at the nucleus by a straight line that is fitted to the measured shifts of 17 sites. Thirteen of those sites are in closely related silicides, and none is in an oxide. In our tests on three metals, Vzz was 0.4 to 1.6 times the measured one.", "Spin–orbit coupling is left out, which can move the gradients at and beside Gd and Ir. In our tests it moved some heavy elements' by next to nothing, and Bi's in Bi₂Se₃ by over half.", "The gradients are those of the magnetic state, whose order, uneven filling of the orbitals or slight distortion can give a site a gradient or an asymmetry that the structure's symmetry forbids.", "Where the asymmetry is near 1, the signs and Vzz's axis say little.", "The remaining notes are on the crystal's structure and ground state.", "r²SCAN can choose the wrong magnetic order in a metal."], "caution": "The crystal's structure or ground state is in some doubt; see the notes after the results.", "values": {"sites": {"Gd": {"isomer_shift_mm_per_s": 0.65, "quadrupole_coupling_mm_per_s": 2.24, "Vzz_1e21_V_per_m2": 5.1, "asymmetry": 0.99}}}, "structure": {"cell": {"a": 10.201, "b": 11.777, "c": 6.02}, "sites": [["Gd", "8j", 0.2264, 0.3665, 0], ["Ir", "4a", 0, 0, 0.25], ["Ir", "8j", 0.1112, 0.6419, 0], ["Ge", "4b", 0.5, 0, 0.25], ["Ge", "8g", 0, 0.2241, 0.25], ["Ge", "8j", 0.1608, 0.0989, 0]], "relaxed_in": "r²SCAN", "starting_structure": "a calculated one from the Open Quantum Materials Database"}, "ground_state": {"method": "r²SCAN", "program": "dft", "energy_above_hull_meV_per_atom": 0, "magnetic_order": "antiferromagnetic", "kind_of_order_is_decided_in_this_method": false}, "notes_on_the_results": {"notes": ["At Gd the asymmetry is so near 1 that the quadrupole coupling and Vzz have no sign.", "No hyperfine field is given, since in our tests at Eu and Gd its contact part was 3 to 8 times the whole measured field.", "The remaining notes are on the crystal's structure and ground state.", "The magnetic order is undecided, since the lowest states are too close to rank with confidence."]}, "run_times": {"this_property": ["r²SCAN single point with electric field gradients, 2 runs (20 atoms, spin-polarised): 2.5 min (288 k-points) and 4.5 min (540 k-points) on 16 vCPUs (AMD EPYC)."]}}